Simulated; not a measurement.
{"title": "The resistivity that dilute C adds to Al3Lu", "method": "Plane-wave PAW DFT in our DFT code, at 570 eV with a Fermi–Dirac smearing of 0.1 eV. In a small cell of 64 sites, r²SCAN relaxed each defect from one or more shaken starts with no symmetry, and the lowest end was searched for lower electronic and magnetic states in each functional but LAK, which is run without spin, and only where r²SCAN finds no moment. A moment that gains under 0.01 eV is dropped. That form, and up to two within 0.2 eV of it, were then relaxed with their symmetry held in a large cell of 216 sites at the crystal's own lattice, which chose between them. The resistivity is that of a lone defect in the infinite metal, to all orders in the large cell's self-consistent potential (on 3×3×3 k-points), and is averaged over its equivalent sites and orientations. One at.% is one defect for each 100 of the crystal's atoms. PBEsol, RPBE and LAK take the same structure, scaled to their own volume of the crystal. It's the cold, dilute limit, with no phonons, clusters or Kondo effect, and with no spin–orbit coupling unless that is named.", "our tests": "In our r²SCAN tests on about ten symmetric defects in six good metals, a denser mesh or a smearing of 0.04 eV changed the resistivity by at most 2%, and a cell of half the size by at most 4% (or 5% for one very weak scatterer). On 28 impurities' places, about twice as many fresh starts of the same kinds found nothing lower by more than about 0.01 eV, but other kinds of start often did. The functionals' spread is no bound on the error. Every guest between the sites also had a separate search, which began with it in a host atom's place. That found a lower form for about one in twelve, all in compounds, and their records give that form or tell of it. About half of all the guests between the sites also had a wider search in VASP, which led to a form lower than ours for about 4% of them, so some of the rest probably have one too. Where H, B, C, N, O, F, P, S, Cl or Ar stands for a host atom, it was also searched from farther off that site. That found a lower form or pair at about one site in five, as their records say. Other guests had that search only in a few roomy hosts. About 600 of the searched sites also had a wider search in VASP, which led to a still lower form or pair at about 4% of them, so some of the rest probably have one too.", "lab check": "This method passed its lab check on elemental metals. The main method differed from the measured residual resistivities of 67 solutes and vacancies, in 12 elemental metals, by 30% on average, where our limit for passing is 35%. The 6 vacancies were off by a factor of 1.6 on average (5 too high), and the 12 solutes in cobalt by a factor of 1.6 on average (11 too low). The worst was a magnetic solute, too low by a factor of 4.9 in r²SCAN, but within a quarter in three other functionals. The main method differed from 6 less certain values, among them Ru's only two, by a factor of 2.3 on average. We found no measurement for Rh, Ir or a compound.", "host": {"formula": "Al3Lu", "structure": "L12", "space group": "Pm-3m (221)", "a, b and c in r²SCAN, Å": [4.161, 4.161, 4.161]}, "defects": [{"defect": "C between the sites", "the added resistivity in the dilute limit, in µΩ·cm per at.%, as a mean over directions": {"r²SCAN": 14.7, "PBEsol": 13.1, "RPBE": 11.5, "LAK": 14.6}, "the methods' range, as % of their mean": 24, "that resistivity from the small cell, in r²SCAN": {"relaxed": 14.7}, "the relaxed defect, in r²SCAN": {"nearest atoms' distances from it, Å (and those of their sites in the perfect crystal)": ["4 Al at 2.04 (2.08)", "2 Lu at 2.24 (2.08)"], "largest move of a host atom, Å": 0.16, "swelling of the crystal at a fixed number of sites, Å³, from the stress": 9.3, "Bader charge, e": -3.25, "host atoms' median Bader charges, e": {"Lu": 1.15, "Al": -0.38}}, "search": {"starts": 7, "of which ended in this form": 2, "next lowest ends, in r²SCAN": [{"eV higher, in the small cell": 1.04, "nearest atoms": {"Al": 4}, "shortest distance, Å": 1.9}]}}, {"defect": "C beside a vacancy on the Lu site", "the added resistivity in the dilute limit, in µΩ·cm per at.%, as a mean over directions": {"r²SCAN": 21.9, "PBEsol": 21.0, "RPBE": 20.1, "LAK": 21.6}, "the methods' range, as % of their mean": 9, "that resistivity from the small cell, in r²SCAN": {"relaxed": 21.8, "with the host's atoms left on their sites": 21.8}, "the relaxed defect, in r²SCAN": {"nearest atoms' distances from it, Å (and those of their sites in the perfect crystal)": ["4 Al at 1.99 (2.09)", "1 Lu at 2.33 (2.24)"], "largest move of a host atom, Å": 0.16, "distance from the site's middle, Å": 1.92, "swelling of the crystal at a fixed number of sites, Å³, from the stress": -3.6, "Bader charge, e": -3.2, "host atoms' median Bader charges, e": {"Lu": 1.16, "Al": -0.39}}, "search": {"starts": 6, "of which ended in this form": 4, "next lowest ends, in r²SCAN": [{"eV higher, in the small cell": 0.64, "nearest atoms": {"Al": 5, "Lu": 1}, "shortest distance, Å": 2.04}]}}, {"defect": "C bound to a vacancy on the Al site", "the added resistivity in the dilute limit, in µΩ·cm per at.%, as a mean over directions": {"r²SCAN": 18.6, "PBEsol": 17.8, "RPBE": 17.8, "LAK": 18.9}, "the methods' range, as % of their mean": 6, "that resistivity from the small cell, in r²SCAN": {"relaxed": 18.4, "with the host's atoms left on their sites": 19.4}, "the relaxed defect, in r²SCAN": {"nearest atoms' distances from it, Å (and those of their sites in the perfect crystal)": ["2 Al at 1.98 (2.08)", "1 Al at 1.99 (1.96)", "2 Lu at 2.21 (2.08)"], "largest move of a host atom, Å": 0.2, "distance from the site's middle, Å": 2.21, "swelling of the crystal at a fixed number of sites, Å³, from the stress": 9.9, "Bader charge, e": -2.86, "host atoms' median Bader charges, e": {"Lu": 1.15, "Al": -0.39}}, "search": {"starts": 9, "of which ended in this form": 2, "next lowest ends, in r²SCAN": [{"eV higher, in the small cell": 1.02, "nearest atoms": {"Al": 4}, "shortest distance, Å": 2.19}, {"eV higher, in the small cell": 1.03, "nearest atoms": {"Al": 3, "Lu": 2}, "shortest distance, Å": 2.04}, {"eV higher, in the small cell": 1.23, "nearest atoms": {"Al": 3, "Lu": 3}, "shortest distance, Å": 2.02}]}}], "where it sits": {"about": "Each place's energy over the lowest one's, in eV, with any host atom that it replaces returned to the crystal. Vibrations are left out, and this doesn't say how much dissolves. The energies depend on the host's chemical potentials, and are given at the two outer bounds, where one of its own point defects costs nothing. A compound that forms a second phase first can stop an eV or more short of either. A functional is left out if those defects lack it, or if in it they would form by themselves. A place that is lowest at both bounds is lowest at any composition, and otherwise these don't settle it.", "at the bound that is rich in Al": {"between the sites": {"r²SCAN": 0.0, "PBEsol": 0.0, "RPBE": 0.0}, "beside a vacancy on the Lu site": {"r²SCAN": 0.04, "PBEsol": 0.25, "RPBE": 0.17}, "bound to a vacancy on the Al site": {"r²SCAN": 1.61, "PBEsol": 1.7, "RPBE": 1.36}}, "at the bound that is rich in Lu": {"between the sites": {"r²SCAN": 0.0, "PBEsol": 0.0, "RPBE": 0.0}, "beside a vacancy on the Lu site": {"r²SCAN": 3.06, "PBEsol": 3.03, "RPBE": 2.66}, "bound to a vacancy on the Al site": {"r²SCAN": 0.6, "PBEsol": 0.77, "RPBE": 0.53}}, "halfway between those": {"between the sites": {"r²SCAN": 0.0, "PBEsol": 0.0, "RPBE": 0.0}, "beside a vacancy on the Lu site": {"r²SCAN": 1.55, "PBEsol": 1.64, "RPBE": 1.41}, "bound to a vacancy on the Al site": {"r²SCAN": 1.1, "PBEsol": 1.23, "RPBE": 0.94}}}, "series": ["The resistivity of C between the sites in conductors for wiring", "The resistivity of foreign atoms between the sites of Al3Lu", "The resistivity of C in place of an atom in conductors for wiring", "The resistivity of foreign atoms on the Lu site of Al3Lu", "The resistivity of foreign atoms on the Al site of Al3Lu"], "structures, in r²SCAN": {"crystal": {"primitive vectors, Å": [[4.1607, 0.0, 0.0], [0.0, 4.1607, 0.0], [0.0, 0.0, 4.1607]], "atoms, Å": ["Lu 0 0 0", "Al 0 2.0803 2.0803", "Al 2.0803 2.0803 0", "Al 2.0803 0 2.0803"], "supercell, in primitive vectors": [[3, 0, 3], [0, 3, 3], [-3, -3, 0]]}, "C between the sites": {"place in the crystal, Å": [0.0, 0.0, 2.08], "nearest atoms, from there": ["C 0 0 0", "Al 0 2.04 0", "Al 2.04 0 0", "Al 0 -2.04 0", "Al -2.04 0 0", "Lu 0 0 -2.242", "Lu 0 0 2.242", "Al -2.096 -2.096 -2.124", "Al -2.096 -2.096 2.124", "Al -2.096 2.096 2.124", "Al 2.096 -2.096 2.124", "Al 2.096 2.096 -2.124", "Al 2.096 2.096 2.124", "Al 2.096 -2.096 -2.124", "Al -2.096 2.096 -2.124"]}, "C beside a vacancy on the Lu site": {"place in the crystal, Å": [0.0, 0.0, 0.0], "nearest atoms, from there": ["C 0 1.92 0", "Al 0 1.947 1.99", "Al 1.99 1.947 0", "Al 0 1.947 -1.99", "Al -1.99 1.947 0", "Al -2.012 -2.006 0", "Al 0 -2.006 -2.012", "Al 0 -2.006 2.012", "Al 2.012 -2.006 0", "Al 2.057 -0.051 2.057", "Al 2.057 -0.051 -2.057", "Al -2.057 -0.051 -2.057", "Al -2.057 -0.051 2.057", "Lu 0 -4.161 0", "Lu 4.17 -0.011 0", "Lu 0 -0.011 4.17", "Lu 0 -0.011 -4.17", "Lu -4.17 -0.011 0", "Lu 0 4.252 0", "Al 4.127 2.062 -2.085", "Al 4.127 2.062 2.085", "Al -2.085 2.062 4.127", "Al 2.085 2.062 4.127", "Al 2.085 2.062 -4.127", "Al -4.127 2.062 -2.085", "Al -2.085 2.062 -4.127", "Al -4.127 2.062 2.085"]}, "C bound to a vacancy on the Al site": {"place in the crystal, Å": [0.0, 2.08, 2.08], "nearest atoms, from there": ["C 0 -2.206 0", "Al 1.964 -1.924 0", "Al -1.964 -1.924 0", "Al 2.078 2.019 0", "Al -2.078 2.019 0", "Lu 0 2.073 -2.083", "Lu 0 2.073 2.083", "Al -2.088 0.027 2.141", "Al 2.088 0.027 -2.141", "Al 2.088 0.027 2.141", "Al -2.088 0.027 -2.141", "Lu 0 -2.097 -2.209", "Lu 0 -2.097 2.209", "Al 0 4.124 0", "Al 4.168 0.025 0", "Al -4.168 0.025 0", "Al 0 0.029 4.182", "Al 0 0.029 -4.182", "Al 0 -4.199 0", "Lu 4.126 -2.075 -2.07", "Lu -4.126 -2.075 2.07", "Lu 4.126 -2.075 2.07", "Lu -4.126 -2.075 -2.07", "Al 2.081 4.154 -2.073", "Al 2.081 4.154 2.073", "Al -2.081 4.154 -2.073", "Al -2.081 4.154 2.073"]}}, "run_times": ["r²SCAN relaxation of the perfect crystal in our DFT code (4 atoms): 10 s on 8 vCPUs (AMD EPYC).", "r²SCAN relaxations from several starts, without symmetry, in our DFT code, 3 runs (64 to 65 atoms): 1,143 to 2,518 s each on 16 vCPUs (Intel Xeon, Intel Xeon 6975P-C).", "r²SCAN search for lower electronic states in our DFT code, 3 runs (64 to 65 atoms): 73 to 165 s each on 16 vCPUs (AMD EPYC 9R45, Intel Xeon, Intel Xeon 6975P-C).", "PBEsol stresses of the perfect crystal, for its volume, in our DFT code (4 atoms): 12 s on 8 vCPUs (AMD EPYC).", "PBEsol search for lower electronic states in our DFT code, 3 runs (64 to 65 atoms): 93 to 352 s each on 16 vCPUs (Intel Xeon).", "RPBE stresses of the perfect crystal, for its volume, in our DFT code (4 atoms): 13 s on 8 vCPUs (AMD EPYC).", "RPBE search for lower electronic states in our DFT code, 3 runs (64 to 65 atoms): 110 to 371 s each on 16 vCPUs (Intel Xeon, Intel Xeon 6975P-C).", "r²SCAN relaxation in our DFT code, 2 runs (216 to 217 atoms): 269 to 1,050 s each on 16 vCPUs (Intel Xeon 6975P-C, Intel Xeon Platinum 8488C).", "r²SCAN residual resistivity in our DFT code, 8 runs (64 to 217 atoms): 64 to 1,787 s each on 16 vCPUs (Intel Xeon, Intel Xeon 6975P-C, Intel Xeon Platinum 8488C).", "PBEsol residual resistivity in our DFT code, 3 runs (216 to 217 atoms): 184 to 1,399 s each on 16 vCPUs (AMD EPYC, Intel Xeon).", "RPBE residual resistivity in our DFT code, 3 runs (216 to 217 atoms): 555 to 707 s each on 16 vCPUs (Intel Xeon).", "LAK stresses of the perfect crystal, for its volume, in our DFT code (4 atoms): 23 s on 8 vCPUs (Intel Xeon).", "LAK residual resistivity in our DFT code (217 atoms): 355 s on 16 vCPUs (AMD EPYC).", "r²SCAN single point on the perfect supercell in our DFT code, 2 runs (64 to 216 atoms): 11 to 48 s each on 16 vCPUs (AMD EPYC).", "PBEsol single point on the perfect supercell in our DFT code (216 atoms): 58 s on 16 vCPUs (AMD EPYC 9755).", "RPBE single point on the perfect supercell in our DFT code (216 atoms): 44 s on 16 vCPUs (Intel Xeon).", "r²SCAN stresses of the perfect crystal, for its volume, in our DFT code (4 atoms): 24 s on 8 vCPUs (Intel Xeon).", "LAK residual resistivity in our DFT code, in which at least one calculation stopped for want of memory, 2 runs: 288 to 428 s each on 16 vCPUs (AMD EPYC, Intel Xeon).", "LAK residual resistivity in our DFT code, 2 runs (216 atoms): 28 to 33 s each on one H100.", "r²SCAN relaxation in our DFT code, in which at least one calculation stopped for want of memory: 624 s on 16 vCPUs (Intel Xeon 6975P-C).", "r²SCAN relaxation in our DFT code (216 atoms): 20 s on one H100."]}